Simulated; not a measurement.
{"formula": "TiCu", "space_group": "Pm-3m", "property": "relaxed structure and formation energy", "method": {"name": "r²SCAN", "program": "dft", "known_error": "On alloys and other crystals with few anions or none in our tests, it missed measured formation enthalpies by 0.05 eV per atom and volumes by 1.5% on average. Its competing phases and elements may have used any of our builds. Put on one zero, their energies agreed within 0.13 meV per atom in nine of ten, but about one magnetic run in fifty ended in another state."}, "notes": ["A learned potential took the relaxation's first steps, and DFT finished it. No distortion of lower symmetry was looked for, except any that an order of spins or orbitals brings, so the crystal may be unstable against one.", "The hull is built from a list of measured and predicted phases of these elements, in the same method. Most of those were relaxed by a learned potential and then loosely by DFT, which in a few left the potential's cell as it was.", "In our tests the cohesive energies of 22 transition metals missed by 0.4 eV per atom on average, and a compound carries its elements' errors in proportion.", "The states at the Fermi level are averaged over about 0.1 eV.", "The formation energy is relative to ω-Ti (lower in r²SCAN than its usual form) and fcc Cu.", "The relaxed crystal is itself among the listed phases, one from the Materials Project.", "r²SCAN can give a metal moments that are too large, or that the real one lacks, and can choose the wrong order."], "values": {"formation_energy_eV_per_atom": -0.089, "energy_above_hull_meV_per_atom": 54, "cohesive_energy_eV_per_atom": 4.38, "band_gap_eV": 0.0, "states_at_fermi_level_per_eV_per_atom": 0.42, "unenhanced_sommerfeld_coefficient_mJ_per_K2_per_mol_of_atoms": 0.99, "density_g_per_cm3": 6.44, "volume_Å3_per_atom": 14.37, "magnetic_order": "ferromagnetic", "kind_of_order_is_decided_in_this_method": true, "net_moment_μB_per_formula_unit": 0.98, "dimensions_of_bonding": 3, "is_polar": false, "nearest_neighbours_Å": {"Ti–Cu": 2.65}, "neighbours": {"Ti": "8 Cu at 2.65 Å and 6 Ti at 3.06 Å", "Cu": "8 Ti at 2.65 Å and 6 Cu at 3.06 Å"}, "lowest_mixture_of_other_formulas": [{"formula": "Ti3Cu4", "space_group": "I4/mmm", "share_of_atoms": 0.7, "formation_energy_eV_per_atom": -0.14, "structure_is_from": "the Materials Project"}, {"formula": "Ti2Cu", "space_group": "I4/mmm", "share_of_atoms": 0.3, "formation_energy_eV_per_atom": -0.117, "structure_is_from": "the Materials Project"}], "energy_above_that_mixture_meV_per_atom": 44}, "measured": ["Measured on Cu0.5Ti0.5 (alloy, amorphous): Sommerfeld coefficient 4.24 mJ/(K²·mol of atoms) (melt-spun ribbon, pulse calorimetry).", "Measured on Ti50Cu50 (amorphous): density 6.25 g/cm³.", "Measured on TiCu (P4/nmm): formation enthalpy -22.25 kJ/mol (calorimetry).", "Measured on TiCu (P4/nmm): formation enthalpy -22.2 kJ/mol, or -0.115 eV/atom (powder, calorimetry).", "Measured on TiCu (P4/nmm): formation enthalpy -22.2 kJ/mol (powder, calorimetry).", "Measured on TiCu (P4/mmm): volume 14.08 Å³/atom (diffraction)."], "structure": {"cell": {"a": 3.063}, "sites": [["Ti", "1a", 0, 0, 0], ["Cu", "1b", 0.5, 0.5, 0.5]], "relaxed_in": "r²SCAN", "before_relaxation": {"source": "a calculated one from the Alexandria database", "space_group": "Pm-3m", "cell": {"a": 3.084}, "sites": [["Ti", "1a", 0, 0, 0], ["Cu", "1b", 0.5, 0.5, 0.5]]}}, "notes_on_the_results": {"notes": ["The crystal lies 54 meV per atom above another structure of this formula, a measured one (COD 1524654) in space group P4/nmm. That structure has a formation energy of −0.143 eV per atom and 14.1 Å³ per atom, and is listed with 4 atoms in its primitive cell. On its own mesh of k-points, that structure's gap is zero in r²SCAN."]}, "run_times": {"relaxation_and_ground_state": ["The learned potential PET-MAD, first guess at the structure, which DFT may not use (2 atoms): 8 s on 4 vCPUs (AMD EPYC).", "r²SCAN single point, 9 runs: from 4 s (2 atoms, 2,916 k-points, light settings) to 45 s (8 atoms, 768 k-points, spin-polarised) on 4 vCPUs (Intel Xeon), summing to 2.4 min.", "r²SCAN single point (8 atoms, 864 k-points, spin-polarised, light settings): 5 s on 16 vCPUs (AMD EPYC).", "r²SCAN relaxation, 3 runs (spin-polarised): from 16 s (2 atoms, 3,456 k-points, 5 steps) to 32 s (4 atoms, 648 k-points, 8 steps) on 4 vCPUs (Intel Xeon), summing to 69 s.", "r²SCAN relaxation, 3 runs (spin-polarised): from 8 s (8 atoms, 324 k-points, 6 steps) to 16 s (4 atoms, 3,584 k-points, 5 steps) on 16 vCPUs (AMD EPYC), summing to 37 s.", "r²SCAN single point (4 atoms, 11×11×11 k-mesh, spin-polarised, light settings): 15 s on 4 vCPUs (Intel Xeon).", "r²SCAN relaxation (4 atoms, 648 k-points, spin-polarised, 7 steps): 77 s on 4 vCPUs (Intel Xeon).", "r²SCAN single point with band energies (2 atoms, 6,750 k-points, bands at 248 k-points, spin-polarised): 15 s on 4 vCPUs (Intel Xeon).", "Together these used 33 vCPU-minutes."]}}